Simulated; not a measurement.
{"material": "amorphous SiO₂/largely crystalline HfO₂ with an oxide layer of 75% Ac and 25% Mg", "family": "dipole layers between amorphous silica and largely crystalline hafnia", "design": {"dopant": "Mg", "codopant": "Ac", "share": 75}, "added_cations_1e14_per_cm2": {"Ac": 5.44, "Mg": 1.81}, "method": "Learned potentials made this structure. NEP89 quenched the two films, and PET-MAD relaxed them, and then, with every mass set to 25 u, melted the middle of the stack at 5000 K, held it at 3200 K for 4.5 ps, cooled it to 1400 K in 9 ps and then to 100 K, and relaxed it. r²SCAN at 500 eV (PAW, Γ point, dipole correction) then relaxed it for up to 12 steps, towards 0.12 eV/Å. Atoms tagged 0 stayed where the potentials put them, and those tagged 2 moved as one body. The undoped stacks' and crystalline oxides' values were calculated beforehand in the DFT code, with the same PAW files. A threshold shift is the vacuum step of a blank, which is the same stack with a layer of HfO₂, less this stack's.", "check_against_measurements": "This method missed its check: for six elements, differences between mean shifts were 0.32 V off, where 0.25 was allowed and predicting no change gives 0.44. That supports a large change's direction, and not its size. The other quantities are unchecked. No measured shift was compared for Ac.", "limits": "There is no silicon channel, gate metal or fixed charge, and the layer was put at the interface by hand. The potentials have no explicit long-range electrostatics. PET-MAD's energies favour large dipoles more than r²SCAN's do, so it probably exaggerates differences between layers. The slab's free faces can set its gap. The melt's height is fixed by an assumed volume for each oxide, which the added thickness mostly repeats.", "note": "This is one small glass. Its step scatters from glass to glass by 0.6 to 1.2 V, depending on the layer, so only the mean of many is a prediction. A state's shares are as the DFT code divides it among the atoms, and another division would give other shares.", "zero_of_the_shifts": "The blank only adds HfO₂ to HfO₂, which should shift nothing, yet its vacuum step lies 0.26 ± 0.05 V from that of the stack with no layer, for an unknown cause. So the zero of these shifts is unsure by about that much, and those from the blank were mostly more negative than the measured ones.", "threshold_shift_of_all_cells_V": {"mean": -0.437, "standard_error": 0.076, "cells": 127, "mean_from_the_stack_with_no_layer": -0.168}, "r2SCAN": {"vacuum_step_hafnia_less_silica_eV": 1.647, "slab_gap_eV": 2.463, "highest_filled_state_shares": {"O": 0.93, "Si": 0.0, "Hf": 0.03, "Ac": 0.03, "Mg": 0.01}, "lowest_empty_state_shares": {"O": 0.66, "Si": 0.32, "Hf": 0.0, "Ac": 0.02, "Mg": 0.0}, "threshold_shift_V": -3.065, "largest_force_left_eV_per_angstrom": 0.117, "dopants": {"Ac": {"effective_coordination_number": 4.8, "oxygen_bond_angstrom": 2.462, "share_of_its_oxygens_on_Si": 0.36, "share_of_its_oxygens_on_Hf": 0.64}, "Mg": {"effective_coordination_number": 3.96, "oxygen_bond_angstrom": 1.995, "share_of_its_oxygens_on_Si": 0.56, "share_of_its_oxygens_on_Hf": 0.44}}, "Si_O_Si_bridges": 43, "oxygens_on_one_Si": 10, "O_O_bonds": 0}, "structure_from_the_learned_potentials": {"cell_angstrom": [10.5, 10.5, 30.0], "elements": "O O O O O O Si O O O O O Si Si O O Si O O Si O O Si Si O O O Si O Si Si O O O O O Si O O O Si O O Si Si Si O Si Si Si Si Si O O Si Si O O O O O Si O O Si O O O O O O O Hf O Hf Hf O Hf Hf Hf O Hf O O O O O O O Hf Hf O Hf Hf O O O O Hf O O O Hf O O O O Hf O O O O O Hf O O O Hf Hf Hf O Hf O O O Hf Hf O O O O O O O O O O Hf Hf O O O Hf O Ac O O O O O O Mg O O O Mg Ac Ac Ac O O Ac Ac", "tags": "1101110100001111010000111111010101100110101000101111100111111001100000012111212122221221212121112122112121121112211121111222212211221222212111221111111111111111111", "positions_angstrom": [[6.881, 1.633, 12.184], [2.199, 7.672, 14.788], [5.738, 10.232, 6.529], [3.189, 5.226, 13.343], [2.2, 7.888, 12.109], [4.437, 8.428, 13.552], [6.43, 6.566, 7.758], [8.926, 6.276, 14.203], [1.25, 0.537, 7.642], [0.655, 1.933, 5.522], [3.642, 8.702, 6.968], [6.142, 5.999, 9.279], [2.675, 2.53, 11.094], [5.064, 6.674, 10.265], [10.02, 1.444, 9.335], [2.404, 10.095, 13.715], [0.728, 7.141, 8.159], [4.108, 1.834, 10.716], [9.621, 7.134, 5.612], [8.644, 1.46, 8.497], [10.139, 5.967, 7.916], [3.02, 0.403, 5.85], [4.637, 5.007, 12.714], [2.948, 1.15, 13.773], [5.748, 10.482, 10.364], [8.293, 10.208, 11.058], [9.17, 3.574, 14.092], [9.966, 5.01, 14.065], [0.461, 9.756, 5.417], [5.716, 7.633, 12.976], [0.999, 1.764, 8.679], [2.201, 4.016, 10.945], [2.16, 6.698, 7.506], [1.203, 7.597, 9.709], [2.142, 1.956, 12.548], [4.944, 6.432, 7.043], [1.363, 0.512, 6.026], [7.675, 1.981, 9.778], [9.787, 0.592, 12.994], [7.773, 0.113, 8.271], [4.192, 0.34, 10.009], [8.379, 9.39, 6.1], [5.665, 6.068, 13.415], [7.14, 9.61, 7.157], [4.124, 10.233, 6.907], [3.674, 7.267, 7.678], [4.526, 1.039, 13.33], [10.28, 2.947, 6.507], [1.743, 8.769, 10.759], [9.613, 9.863, 11.992], [2.798, 8.522, 13.597], [7.09, 0.782, 10.802], [7.041, 8.234, 13.684], [0.056, 8.493, 7.563], [9.87, 8.713, 6.11], [5.798, 2.06, 13.362], [0.596, 4.877, 15.201], [3.05, 9.744, 10.493], [2.757, 1.954, 15.131], [0.455, 9.698, 11.061], [0.097, 5.052, 12.556], [9.252, 5.818, 6.56], [8.962, 2.128, 7.045], [5.704, 7.711, 11.346], [8.638, 7.843, 13.992], [9.746, 4.379, 5.916], [3.961, 7.389, 9.273], [6.796, 8.162, 7.821], [7.65, 5.815, 6.965], [4.055, 0.388, 8.4], [0.745, 3.134, 7.822], [1.841, 1.689, 9.982], [5.149, 6.742, 23.053], [8.621, 1.727, 20.935], [5.357, 0.54, 19.001], [8.602, 5.642, 19.113], [5.148, 2.858, 24.526], [6.924, 8.296, 20.381], [3.398, 4.154, 24.156], [1.41, 0.574, 19.002], [1.649, 2.859, 24.529], [6.9, 9.405, 24.154], [10.399, 0.375, 22.768], [6.898, 2.904, 22.572], [8.644, 1.05, 16.917], [5.151, 8.11, 24.524], [5.148, 0.05, 24.578], [1.521, 7.038, 20.922], [3.397, 2.903, 22.571], [1.626, 6.073, 19.165], [3.399, 9.405, 24.154], [8.564, 9.551, 20.629], [6.896, 4.154, 24.156], [10.247, 3.074, 20.542], [5.288, 9.514, 20.464], [1.654, 2.041, 20.782], [3.399, 0.376, 22.764], [3.44, 7.375, 19.05], [8.647, 6.74, 23.054], [10.402, 8.155, 22.568], [10.235, 9.776, 18.725], [1.791, 10.373, 17.134], [10.399, 9.402, 24.155], [4.559, 2.468, 18.44], [3.4, 5.627, 22.767], [10.195, 7.147, 18.825], [5.044, 4.239, 20.71], [1.648, 6.74, 23.052], [3.386, 0.117, 19.339], [0.244, 4.59, 19.317], [5.047, 0.375, 16.974], [8.649, 8.109, 24.525], [8.648, 0.051, 24.583], [6.799, 3.167, 20.527], [8.956, 8.662, 15.321], [3.095, 4.746, 19.355], [10.4, 2.902, 22.574], [8.59, 0.502, 19.127], [10.268, 8.42, 20.451], [3.538, 2.909, 20.13], [7.018, 9.782, 18.53], [5.15, 1.491, 23.054], [3.4, 8.154, 22.569], [1.648, 5.3, 24.579], [5.148, 5.3, 24.581], [5.023, 5.768, 19.266], [1.649, 1.49, 23.056], [8.65, 2.86, 24.529], [6.957, 6.986, 18.863], [5.189, 1.709, 20.876], [8.645, 5.3, 24.582], [6.897, 5.626, 22.766], [1.502, 9.567, 20.538], [6.902, 8.155, 22.568], [1.648, 8.109, 24.523], [6.901, 0.378, 22.766], [1.65, 0.05, 24.582], [3.401, 8.722, 20.502], [10.398, 4.154, 24.158], [6.742, 4.573, 19.025], [5.239, 7.001, 20.926], [8.656, 6.98, 20.909], [8.651, 1.492, 23.057], [10.396, 5.627, 22.768], [7.037, 10.225, 15.942], [6.499, 1.991, 14.786], [4.482, 5.446, 11.143], [7.033, 1.894, 18.918], [1.988, 2.36, 18.035], [9.435, 8.406, 12.693], [8.582, 4.272, 20.639], [3.267, 1.285, 16.927], [5.23, 3.545, 12.981], [10.163, 1.845, 18.961], [1.65, 6.456, 17.226], [1.84, 5.624, 11.966], [6.502, 3.476, 16.921], [0.547, 8.488, 16.656], [9.858, 2.686, 12.051], [8.727, 4.49, 17.388], [4.915, 5.278, 17.188], [2.977, 5.342, 15.785], [10.392, 2.894, 16.728]]}, "structure_after_r2SCAN": {"cell_angstrom": [10.5, 10.5, 30.0], "elements": "O O O O O O Si O O O O O Si Si O O Si O O Si O O Si Si O O O Si O Si Si O O O O O Si O O O Si O O Si Si Si O Si Si Si Si Si O O Si Si O O O O O Si O O Si O O O O O O O Hf O Hf Hf O Hf Hf Hf O Hf O O O O O O O Hf Hf O Hf Hf O O O O Hf O O O Hf O O O O Hf O O O O O Hf O O O Hf Hf Hf O Hf O O O Hf Hf O O O O O O O O O O Hf Hf O O O Hf O Ac O O O O O O Mg O O O Mg Ac Ac Ac O O Ac Ac", "tags": "1101110100001111010000111111010101100110101000101111100111111001100000012111212122221221212121112122112121121112211121111222212211221222212111221111111111111111111", "positions_angstrom": [[6.868, 1.694, 12.163], [2.096, 7.788, 14.772], [5.738, 10.232, 6.529], [3.189, 5.244, 13.37], [2.147, 7.92, 12.093], [4.358, 8.447, 13.497], [6.43, 6.566, 7.758], [8.812, 6.423, 14.136], [1.25, 0.537, 7.642], [0.655, 1.933, 5.522], [3.642, 8.702, 6.968], [6.142, 5.999, 9.279], [2.673, 2.604, 11.066], [5.06, 6.686, 10.271], [10.02, 1.436, 9.312], [2.379, 10.175, 13.616], [0.728, 7.141, 8.159], [4.096, 1.89, 10.657], [9.621, 7.134, 5.612], [8.644, 1.46, 8.497], [10.139, 5.967, 7.916], [3.02, 0.403, 5.85], [4.626, 5.049, 12.721], [2.936, 1.219, 13.741], [5.744, 10.53, 10.354], [8.303, 10.306, 11.015], [9.042, 3.733, 14.031], [9.853, 5.155, 14.035], [0.461, 9.756, 5.417], [5.666, 7.692, 12.948], [0.999, 1.764, 8.679], [2.174, 4.083, 10.879], [2.16, 6.698, 7.506], [1.206, 7.603, 9.682], [2.164, 2.045, 12.512], [4.944, 6.432, 7.043], [1.363, 0.512, 6.026], [7.651, 2.03, 9.719], [9.892, 0.678, 12.902], [7.773, 0.113, 8.271], [4.181, 0.372, 10.018], [8.379, 9.39, 6.1], [5.668, 6.122, 13.375], [7.14, 9.61, 7.157], [4.124, 10.233, 6.907], [3.674, 7.267, 7.678], [4.512, 1.089, 13.283], [10.28, 2.947, 6.507], [1.729, 8.787, 10.742], [9.628, 9.942, 11.94], [2.728, 8.592, 13.574], [7.078, 0.849, 10.794], [6.962, 8.362, 13.618], [0.056, 8.493, 7.563], [9.87, 8.713, 6.11], [5.778, 2.117, 13.348], [0.437, 5.048, 15.204], [3.045, 9.758, 10.469], [2.723, 2.024, 15.084], [0.427, 9.704, 10.96], [0.046, 5.172, 12.543], [9.252, 5.818, 6.56], [8.962, 2.128, 7.045], [5.688, 7.756, 11.309], [8.548, 7.999, 13.961], [9.746, 4.379, 5.916], [3.961, 7.389, 9.273], [6.796, 8.162, 7.821], [7.65, 5.815, 6.965], [4.055, 0.388, 8.4], [0.745, 3.134, 7.822], [1.839, 1.728, 9.968], [4.896, 7.053, 23.088], [8.387, 2.011, 20.975], [5.13, 0.801, 19.068], [8.372, 5.904, 19.15], [4.895, 3.169, 24.561], [6.692, 8.573, 20.417], [3.146, 4.465, 24.191], [1.186, 0.819, 19.041], [1.396, 3.169, 24.564], [6.647, 9.716, 24.189], [10.146, 0.686, 22.803], [6.646, 3.215, 22.607], [8.376, 1.314, 17.015], [4.898, 8.421, 24.559], [4.896, 0.361, 24.613], [1.277, 7.306, 20.962], [3.144, 3.214, 22.606], [1.399, 6.334, 19.203], [3.146, 9.715, 24.189], [8.341, 9.827, 20.683], [6.644, 4.465, 24.191], [10.013, 3.34, 20.58], [5.06, 9.8, 20.531], [1.419, 2.324, 20.813], [3.146, 0.687, 22.799], [3.2, 7.661, 19.084], [8.394, 7.051, 23.089], [10.149, 8.465, 22.603], [10.01, 10.025, 18.765], [1.569, 10.641, 17.175], [10.146, 9.713, 24.19], [4.343, 2.732, 18.471], [3.147, 5.938, 22.802], [9.978, 7.4, 18.854], [4.786, 4.533, 20.723], [1.396, 7.051, 23.087], [3.161, 0.375, 19.377], [0.033, 4.849, 19.38], [4.868, 0.64, 17.039], [8.396, 8.42, 24.56], [8.396, 0.362, 24.618], [6.547, 3.458, 20.57], [8.837, 8.829, 15.284], [2.872, 5.011, 19.307], [10.147, 3.213, 22.609], [8.369, 0.775, 19.186], [10.038, 8.684, 20.484], [3.293, 3.193, 20.123], [6.792, 10.028, 18.614], [4.897, 1.802, 23.088], [3.147, 8.464, 22.604], [1.396, 5.611, 24.614], [4.896, 5.611, 24.616], [4.802, 6.045, 19.273], [1.396, 1.801, 23.091], [8.397, 3.17, 24.564], [6.737, 7.256, 18.898], [4.93, 2.006, 20.91], [8.392, 5.611, 24.617], [6.644, 5.937, 22.801], [1.27, 9.837, 20.585], [6.65, 8.466, 22.604], [1.396, 8.419, 24.558], [6.648, 0.689, 22.801], [1.397, 0.36, 24.616], [3.178, 8.994, 20.541], [10.145, 4.465, 24.193], [6.515, 4.837, 19.06], [4.997, 7.292, 20.946], [8.415, 7.261, 20.94], [8.398, 1.802, 23.092], [10.144, 5.937, 22.803], [6.846, 10.343, 16.07], [6.439, 2.075, 14.78], [4.451, 5.486, 11.143], [6.795, 2.151, 18.999], [1.791, 2.605, 18.063], [9.387, 8.517, 12.667], [8.346, 4.543, 20.669], [3.069, 1.491, 16.966], [5.244, 3.59, 12.884], [9.95, 2.096, 19.011], [1.447, 6.662, 17.26], [1.835, 5.637, 12.028], [6.319, 3.632, 16.99], [0.374, 8.706, 16.698], [9.808, 2.814, 12.05], [8.52, 4.76, 17.43], [4.761, 5.56, 17.208], [2.809, 5.522, 15.86], [10.194, 3.128, 16.797]]}, "run_times": ["melt and quench of 2 cells with the learned potential PET-MAD, 64 runs (163 atoms): 2,132 to 4,833 s each on 4 vCPUs (AMD EPYC, Intel Xeon).", "r²SCAN relaxation, 127 runs (163 atoms): 269 to 2,180 s each on 16 vCPUs (AMD EPYC, Intel Xeon).", "HSE06 single point, 4 runs (163 atoms): 701 to 1,604 s each on 16 vCPUs (AMD EPYC, Intel Xeon)."]}